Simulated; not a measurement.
{"formula": "MgTi4Ni5", "space_group": "P4/mmm", "property": "electric field gradients and quadrupole couplings", "method": {"name": "r²SCAN", "program": "our DFT code", "known_error": "In our tests on 74 crystals, 83 quadrupole couplings of various elements lay typically 10% from the measured ones, and within 25% four times in five, though small ones can be far off."}, "notes": ["The gradients are for atoms at rest. Vzz is the tensor's principal value of largest size. A coupling is the size of eQVzz/h, for the isotope's tabulated quadrupole moment Q (Stone, IAEA, INDC(NDS)-0833, 2021). A site's number counts its element's sites in the structure's order."], "caution": "Some of these results are doubtful; see the notes after them.", "structure": {"cell": {"a": 2.991, "c": 15.191}, "sites": [["Mg", "1a", 0, 0, 0], ["Ti", "2g", 0, 0, 0.2028], ["Ti", "2g", 0, 0, 0.4017], ["Ni", "1d", 0.5, 0.5, 0.5], ["Ni", "2h", 0.5, 0.5, 0.1183], ["Ni", "2h", 0.5, 0.5, 0.3024]], "relaxed_in": "r²SCAN", "starting_structure": "a calculated one from the Alexandria database"}, "values": {"sites": {"Mg": {"Vzz_1e21_V_per_m2": -0.98, "asymmetry": 0.0, "isotope": "25Mg", "quadrupole_coupling_size_MHz": 4.71, "highest_NQR_line_MHz": 1.41}, "Ti1": {"Vzz_1e21_V_per_m2": 1.04, "asymmetry": 0.0, "Vzz_axis": "along c", "isotope": "49Ti", "quadrupole_coupling_size_MHz": 6.19, "highest_NQR_line_MHz": 1.33}, "Ti2": {"Vzz_1e21_V_per_m2": -0.11, "asymmetry": 0.0, "Vzz_axis": "along c", "isotope": "49Ti", "quadrupole_coupling_size_MHz": 0.645, "highest_NQR_line_MHz": 0.138}, "Ni1": {"Vzz_1e21_V_per_m2": -0.22, "asymmetry": 0.0, "isotope": "61Ni", "quadrupole_coupling_size_MHz": 0.848, "highest_NQR_line_MHz": 0.424}, "Ni2": {"Vzz_1e21_V_per_m2": -3.08, "asymmetry": 0.0, "isotope": "61Ni", "quadrupole_coupling_size_MHz": 12.1, "highest_NQR_line_MHz": 6.04}, "Ni3": {"Vzz_1e21_V_per_m2": -0.8, "asymmetry": 0.0, "isotope": "61Ni", "quadrupole_coupling_size_MHz": 3.13, "highest_NQR_line_MHz": 1.56}}}, "ground_state": {"method": "r²SCAN", "program": "our DFT code", "energy_above_hull_meV_per_atom": 56, "magnetic_order": "none"}, "notes_on_the_results": {"notes": ["At Ti2, a coarser mesh of k-points changes the gradient by 15%.", "The gradient at Ni1, Ni2 and Ni3 is less sure than the known error says. In our repeats of gradients over 0.3 × 10²¹ V/m² that passed our other checks, our DFT code's and VASP's sizes differed by over a quarter at 17 of 48 sites of Ni and 12 of 44 of Ir, against 4% of all others.", "At Mg, Ni1, Ni2 and Ni3, a coarser mesh of k-points may change the gradient by up to a quarter, or by 0.04 × 10²¹ V/m² where it is small."]}, "run_times": {"this_property": ["Our DFT code, r²SCAN single point with electric field gradients (10 atoms, 2,888 k-points): 28 s on 16 vCPUs (AMD EPYC).", "Our DFT code, r²SCAN single point with electric field gradients (10 atoms, 1,350 k-points): 54 s on 4 vCPUs (AMD EPYC).", "Together these used 11 vCPU-minutes."]}}